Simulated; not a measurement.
{"material": "amorphous H₅₀Si₅₀ at 1.932 g/cm³", "family": "covalent amorphous films", "design": {"base": "Si", "second": "H", "second_percent": 50, "third": null, "third_percent": 0, "fourth": null, "fourth_percent": 0, "packing": 96}, "nominal_atomic_percent": {"H": 50.0, "Si": 50.0}, "method": "One cell of this glass, which learned potentials quenched from the melt and DFT then relaxed. One cell's values scatter about the glass's. Springs hindered gas molecules from forming while it was hot, and where there is Si they also hinder any O from bonding to C or H. The density is an input. So fast a quench leaves far more dangling bonds than a real film has, and the composition may really crystallise or unmix. VASP then calculated the cells in r²SCAN+rVV10 at one k-point, without spin. A cell counts as relaxed if no force is over 0.15 eV/Å. A learned potential proposes how the ions follow a strain or a field, and directions in which it slides are pinned. That can leave one cell's modulus a fifth too high. The moduli are Voigt's averages, an upper bound. Neighbours are counted within 0.4 Å of the sum of their covalent radii but not across four-membered rings, and their means are over the atoms other than hydrogen. The mean bond length averages each kind of bond's median, and leaves out bonds to hydrogen. The formation energy is from the elements' crystals and molecules, whose runs had their own cutoff and k-meshes, with no correction. The electrons' responses are plain r²SCAN's. The spectrum is of independent electrons on a finer mesh, with the empty bands raised by HSE06's shift. The index is at 633 nm, from ε∞ in a finite field, with that spectrum's dispersion. A defect's absorption can pull a cell's index below √ε∞.", "check_against_measurements": {"summary": "Against measurements on deposited films, at their measured densities, this method's mean error, and its root-mean-square error in a change, were: Young's modulus 15% high and 31% (9 cases, and 4 with no value); index 31% high and 76% (10 cases, and 7 with no value); dielectric constant κ 4% low and 23% (13 cases, and 1 with no value). Over amorphous materials of all sorts, they were 1% high and 2% for 50 bond lengths, and 1% high and 13% for 53 coordination numbers. The index did no better than predicting no change. No formation energy or thermal conductivity was compared.", "properties": {"Young's modulus": {"bar": "missed, with an error in a change of 31%, against a bar of 22% and 143% for predicting no change", "least_change_taken_as_resolved": "37%"}, "dielectric constant κ": {"bar": "missed, with an error in a change of 23%, against a bar of 15% and 40% for predicting no change", "least_change_taken_as_resolved": "27%"}, "mean bond length": {"bar": "missed, with an error in a change of 2.7% among films, against a bar of 2% and 22% for predicting no change", "least_change_taken_as_resolved": "4%"}, "mean coordination number": {"bar": "missed, with an error in a change of 13% (15% among films), against a bar of 10% and 69% for predicting no change", "least_change_taken_as_resolved": "17%"}}, "failed": {"refractive index": "an error in a change of 76%, against a bar of 3.5% and 18% for predicting no change"}}, "atoms_in_the_cell": {"H": 76, "Si": 76}, "density_g_per_cm3": 1.932, "youngs_modulus_gpa": 63.06, "mean_coordination": 3.987, "mean_bond_length_angstrom": 2.308, "formation_energy_ev_per_atom": 0.198, "pressure_gpa": 5.241, "bulk_modulus_gpa": 50.955, "shear_modulus_gpa": 24.371, "hse06_gap_between_levels_at_gamma_ev": 0.257, "failures": ["It gave no response to a field. Its ε∞ was very uneven or far too large, as a level in the gap can make it, and is left out."], "structure_from_the_learned_potential": {"cubic_cell_side_angstrom": 12.386, "positions_angstrom": {"H": [[12.216, 11.632, 5.932], [10.889, 7.677, 10.138], [11.479, 0.965, 4.531], [11.587, 1.291, 2.215], [2.325, 7.217, 11.291], [8.404, 12.196, 11.268], [0.596, 7.817, 4.468], [2.461, 12.302, 4.518], [2.477, 1.364, 2.674], [10.56, 4.582, 3.379], [7.734, 8.23, 11.452], [9.316, 6.493, 11.46], [5.07, 9.366, 0.291], [11.385, 11.593, 9.072], [3.626, 6.131, 0.314], [10.039, 12.243, 0.669], [3.253, 11.468, 8.02], [0.653, 6.444, 10.11], [11.634, 8.705, 11.504], [12.349, 0.337, 0.582], [0.526, 2.537, 4.2], [9.449, 2.444, 0.21], [8.146, 1.674, 4.094], [9.835, 2.642, 2.72], [2.542, 10.474, 0.812], [4.335, 3.21, 12.078], [11.296, 1.595, 8.351], [2.491, 3.795, 3.722], [10.954, 5.994, 1.98], [11.0, 3.374, 1.394], [7.144, 1.236, 0.087], [8.674, 4.329, 9.152], [10.874, 5.286, 10.531], [6.412, 5.059, 8.229], [6.09, 7.272, 0.492], [7.254, 3.535, 0.581], [0.319, 3.217, 7.609], [2.674, 1.802, 5.061], [9.142, 12.157, 4.958], [6.123, 12.113, 10.969], [0.429, 10.718, 12.117], [3.217, 8.263, 0.811], [7.381, 7.227, 8.167], [4.962, 0.025, 8.923], [6.814, 3.315, 10.765], [3.731, 4.925, 10.62], [8.503, 4.264, 11.211], [9.313, 1.574, 6.061], [3.145, 0.158, 0.284], [7.627, 1.231, 9.582], [4.628, 7.033, 11.348], [7.653, 5.891, 10.114], [8.025, 11.399, 1.409], [6.97, 11.63, 8.566], [1.104, 10.086, 7.854], [6.449, 2.714, 8.453], [9.17, 10.081, 11.734], [2.904, 2.754, 10.035], [10.097, 12.301, 7.269], [8.177, 9.96, 3.072], [10.721, 2.87, 5.05], [7.354, 4.076, 3.028], [9.433, 6.447, 8.766], [0.482, 1.522, 6.267], [0.752, 8.903, 2.958], [5.57, 5.04, 12.167], [12.321, 10.085, 9.857], [0.79, 2.78, 2.249], [1.246, 1.562, 9.123], [0.375, 12.374, 8.09], [11.14, 11.592, 11.238], [9.855, 7.627, 0.683], [1.956, 4.454, 11.448], [9.47, 4.891, 0.87], [0.334, 6.725, 0.717], [2.465, 2.418, 0.816]], "Si": [[9.173, 3.821, 7.862], [7.124, 2.207, 1.21], [5.569, 9.211, 4.138], [3.391, 8.996, 3.528], [4.852, 7.244, 9.907], [3.079, 5.421, 1.486], [4.814, 4.126, 5.871], [5.868, 2.716, 9.814], [1.013, 6.335, 3.993], [5.944, 7.682, 5.782], [5.182, 11.865, 2.047], [11.282, 3.074, 8.369], [1.179, 9.572, 9.254], [0.775, 5.731, 1.736], [4.936, 0.36, 5.828], [0.267, 9.282, 0.018], [5.128, 0.587, 10.288], [5.979, 11.439, 4.219], [11.99, 7.281, 7.278], [3.096, 0.034, 11.193], [6.712, 6.256, 9.051], [10.322, 7.332, 2.06], [10.513, 4.32, 4.831], [7.985, 11.31, 5.36], [9.996, 11.68, 8.617], [5.14, 5.923, 4.52], [6.964, 3.361, 5.625], [10.172, 2.149, 11.333], [1.149, 7.256, 8.971], [10.253, 7.672, 8.805], [3.247, 6.655, 3.459], [3.875, 3.802, 9.674], [12.005, 0.371, 3.28], [3.08, 10.812, 2.141], [12.225, 5.511, 5.81], [1.824, 2.956, 4.753], [7.178, 8.989, 2.541], [2.96, 11.735, 6.584], [7.034, 10.166, 9.309], [8.734, 1.673, 2.741], [11.9, 9.057, 2.157], [6.893, 0.043, 7.077], [8.867, 0.665, 10.148], [6.74, 5.42, 2.845], [3.062, 10.179, 10.466], [8.623, 5.392, 12.152], [11.775, 0.483, 11.611], [2.704, 9.568, 5.68], [1.28, 1.31, 10.583], [11.412, 3.909, 10.461], [7.756, 9.724, 11.449], [4.198, 8.475, 7.116], [9.282, 11.983, 1.921], [0.929, 3.396, 11.576], [3.702, 3.19, 1.042], [4.861, 9.426, 9.152], [9.075, 9.366, 6.048], [0.803, 0.152, 6.701], [5.181, 2.283, 4.547], [8.621, 5.006, 5.923], [1.35, 4.069, 6.669], [2.414, 8.516, 11.988], [6.495, 5.854, 0.591], [8.222, 7.284, 5.506], [8.309, 7.097, 3.192], [10.843, 10.81, 3.134], [0.059, 3.613, 1.297], [8.174, 1.944, 6.947], [9.03, 9.567, 8.319], [5.115, 1.838, 2.249], [6.25, 10.157, 0.754], [0.476, 8.826, 5.8], [3.355, 4.589, 7.594], [3.273, 6.752, 8.311], [1.894, 0.089, 3.158], [11.084, 10.133, 5.307]]}}, "structure_relaxed_by_dft": {"cubic_cell_side_angstrom": 12.386, "positions_angstrom": {"H": [[0.351, 0.985, 5.992], [10.925, 7.649, 10.082], [11.415, 1.094, 4.322], [11.541, 1.42, 1.97], [2.348, 7.168, 11.236], [8.312, 12.117, 11.251], [0.663, 7.967, 4.361], [1.926, 12.046, 4.582], [2.624, 1.247, 2.969], [10.41, 4.75, 3.328], [7.748, 8.145, 11.591], [9.24, 6.428, 11.365], [5.074, 9.298, 0.285], [11.412, 11.723, 9.032], [3.678, 6.04, 0.251], [9.734, 12.168, 0.641], [3.562, 11.344, 7.922], [0.642, 6.392, 10.03], [11.71, 8.747, 11.315], [12.05, 12.17, 0.821], [0.614, 2.258, 4.239], [9.456, 2.378, 0.297], [8.03, 1.721, 4.053], [9.807, 2.722, 2.774], [2.547, 10.401, 0.818], [4.057, 3.068, 12.052], [11.394, 1.567, 8.178], [2.537, 3.574, 3.629], [10.99, 6.088, 1.842], [10.807, 3.672, 1.403], [7.18, 1.213, 0.025], [8.616, 4.255, 9.186], [10.851, 5.06, 10.69], [6.417, 5.051, 8.119], [6.007, 7.204, 0.514], [7.212, 3.538, 0.522], [0.212, 3.44, 7.534], [2.721, 1.778, 5.287], [9.136, 12.198, 4.837], [6.101, 12.16, 10.996], [0.597, 10.704, 11.928], [3.19, 8.168, 0.844], [7.38, 7.25, 8.136], [4.99, 0.063, 8.87], [6.551, 3.476, 10.771], [3.376, 4.871, 10.514], [8.452, 4.164, 11.185], [9.428, 1.671, 5.956], [3.356, 0.058, 0.312], [7.666, 1.344, 9.623], [4.655, 6.887, 11.326], [7.701, 5.831, 10.023], [7.807, 11.497, 1.714], [7.011, 11.653, 8.501], [1.529, 9.979, 7.779], [6.311, 2.761, 8.458], [9.183, 10.035, 11.826], [2.597, 2.666, 9.848], [9.974, 0.009, 7.295], [8.271, 9.847, 3.058], [10.86, 3.006, 4.956], [7.377, 4.016, 3.004], [9.502, 6.49, 8.588], [1.845, 1.738, 7.725], [0.651, 8.887, 2.776], [5.509, 4.922, 12.233], [0.035, 10.174, 9.6], [0.416, 3.109, 2.653], [0.884, 1.33, 9.491], [0.499, 12.133, 8.042], [10.974, 11.366, 11.224], [9.722, 7.655, 0.572], [1.976, 4.16, 11.702], [9.42, 4.898, 0.837], [0.38, 6.797, 0.577], [2.309, 2.371, 1.109]], "Si": [[9.183, 3.794, 7.904], [7.122, 2.2, 1.135], [5.609, 9.185, 4.135], [3.442, 8.935, 3.489], [4.874, 7.161, 9.895], [3.079, 5.403, 1.442], [4.8, 4.095, 5.864], [5.68, 2.779, 9.803], [1.045, 6.475, 3.918], [6.007, 7.675, 5.779], [5.174, 11.828, 2.045], [11.282, 3.03, 8.385], [1.318, 9.559, 9.192], [0.79, 5.835, 1.641], [5.028, 0.396, 5.755], [0.298, 9.296, 12.286], [5.109, 0.594, 10.253], [6.003, 11.417, 4.195], [12.052, 7.432, 7.206], [3.139, 12.329, 11.228], [6.739, 6.219, 8.982], [10.27, 7.38, 1.929], [10.487, 4.431, 4.773], [8.011, 11.351, 5.325], [9.997, 11.724, 8.621], [5.206, 5.907, 4.527], [6.979, 3.418, 5.638], [10.205, 1.968, 11.465], [1.172, 7.247, 8.933], [10.303, 7.732, 8.735], [3.308, 6.59, 3.433], [3.596, 3.73, 9.589], [11.92, 0.494, 3.054], [3.062, 10.777, 2.15], [12.188, 5.682, 5.696], [1.863, 2.842, 4.738], [7.198, 8.946, 2.537], [3.129, 11.686, 6.526], [7.095, 10.184, 9.383], [8.703, 1.752, 2.737], [11.793, 9.153, 2.012], [6.949, 0.116, 7.044], [8.831, 0.629, 10.188], [6.789, 5.374, 2.835], [3.167, 10.093, 10.5], [8.566, 5.33, 12.089], [11.642, 0.154, 11.84], [2.771, 9.542, 5.639], [1.151, 1.053, 10.913], [11.452, 3.708, 10.549], [7.785, 9.637, 11.5], [4.25, 8.445, 7.107], [9.163, 12.017, 2.006], [0.874, 3.18, 11.835], [3.592, 3.125, 1.086], [4.955, 9.354, 9.16], [9.173, 9.426, 5.995], [1.268, 0.533, 7.062], [5.243, 2.319, 4.496], [8.646, 5.062, 5.991], [1.282, 4.176, 6.487], [2.436, 8.444, 11.985], [6.452, 5.791, 0.586], [8.298, 7.344, 5.493], [8.338, 7.056, 3.174], [10.816, 10.883, 3.11], [12.274, 3.744, 1.443], [8.258, 1.961, 6.837], [9.032, 9.605, 8.289], [5.121, 1.819, 2.209], [6.239, 10.114, 0.756], [0.481, 9.025, 5.724], [3.268, 4.594, 7.498], [3.299, 6.726, 8.288], [1.789, 0.029, 3.149], [11.152, 10.425, 5.358]]}}, "run_times": ["melt and quenches on learned NEPs in LAMMPS, and an anneal on PET-MAD-S 1.6, 6 runs (152 atoms): 6,860 to 9,334 s each on 4 vCPUs (AMD EPYC).", "r²SCAN+rVV10 relaxation in VASP, 6 runs (152 atoms): 348 to 968 s each on 16 vCPUs (AMD EPYC, Intel Xeon).", "r²SCAN response to a field in VASP, 4 runs (152 atoms): 1,072 to 1,375 s each on 16 vCPUs (AMD EPYC).", "r²SCAN+rVV10 force constants in VASP, 4 runs (152 atoms): 398 to 663 s each on 16 vCPUs (AMD EPYC, Intel Xeon).", "r²SCAN+rVV10 elastic constants in VASP, 6 runs (152 atoms): 464 to 1,083 s each on 16 vCPUs (AMD EPYC, Intel Xeon).", "HSE06 levels in VASP, 4 runs (152 atoms): 40 to 1,863 s each on 16 vCPUs (AMD EPYC, Intel Xeon).", "r²SCAN optical spectrum in VASP, 4 runs (152 atoms): 313 to 426 s each on 16 vCPUs (AMD EPYC, Intel Xeon)."]}